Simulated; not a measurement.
{"formula": "HfZr2Rh2CuAl3", "space_group": "Amm2", "property": "relaxed structure and formation energy", "method": {"name": "r²SCAN", "program": "dft", "known_error": "On alloys and other crystals with few anions or none in our tests, it missed measured formation enthalpies by 0.05 eV per atom and volumes by 1.5% on average. Its competing phases and elements may have used any of our builds. Put on one zero, their energies agreed within 0.13 meV per atom in nine of ten, but about one magnetic run in fifty ended in another state."}, "notes": ["A learned potential took the relaxation's first steps, and DFT finished it. No distortion of lower symmetry was looked for, except any that an order of spins or orbitals brings, so the crystal may be unstable against one.", "The values with spin–orbit coupling rest on a further run, with no atom moved. All the others leave it out.", "The hull is built from a list of measured and predicted phases of these elements, in the same method. Most of those were relaxed by a learned potential and then loosely by DFT, which in a few left the potential's cell as it was.", "In our tests the cohesive energies of 22 transition metals missed by 0.4 eV per atom on average, and a compound carries its elements' errors in proportion.", "The states at the Fermi level are averaged over about 0.1 eV.", "A label such as Al1 counts that element's sites, in the structure's order.", "Our list of phases has no other structure of this formula, so none was compared."], "structure": {"cell": {"a": 3.396, "b": 12.408, "c": 7.186}, "sites": [["Hf", "2a", 0, 0, 0], ["Zr", "4d", 0, 0.202, 0.3949], ["Rh", "4e", 0.5, 0.1652, 0.0961], ["Cu", "2a", 0, 0, 0.5973], ["Al", "2b", 0.5, 0, 0.3427], ["Al", "4e", 0.5, 0.1265, 0.7244]], "relaxed_in": "r²SCAN", "before_relaxation": {"source": "a calculated one from the Open Quantum Materials Database", "space_group": "Amm2", "cell": {"a": 3.426, "b": 12.453, "c": 7.22}, "sites": [["Hf", "2a", 0, 0, 0], ["Zr", "4d", 0, 0.2015, 0.3952], ["Rh", "4e", 0.5, 0.1644, 0.0953], ["Cu", "2a", 0, 0, 0.5984], ["Al", "2b", 0.5, 0, 0.3425], ["Al", "4e", 0.5, 0.1277, 0.7247]]}}, "values": {"formation_energy_eV_per_atom": -0.769, "energy_above_hull_meV_per_atom": 9, "cohesive_energy_eV_per_atom": 5.58, "band_gap_eV": 0.0, "states_at_fermi_level_per_eV_per_atom": 0.28, "unenhanced_sommerfeld_coefficient_mJ_per_K2_per_mol_of_atoms": 0.66, "density_g_per_cm3": 7.8, "volume_Å3_per_atom": 16.82, "magnetic_order": "none", "formation_energy_with_spin_orbit_eV_per_atom": -0.77, "band_gap_with_spin_orbit_eV": 0.0, "states_at_fermi_level_with_spin_orbit_per_eV_per_atom": 0.28, "dimensions_of_bonding": 3, "is_polar": true, "nearest_neighbours_Å": {"Cu–Al": 2.49, "Rh–Al": 2.71, "Hf–Rh": 2.75, "Zr–Rh": 2.77}, "neighbours": {"Hf": "4 Rh at 2.75 Å, 1 Cu at 2.89 Å, 6 Al (2 at 2.99 and 4 at 3.04 Å) and 2 Hf at 3.40 Å", "Zr": "4 Rh (2 at 2.77 and 2 at 2.78 Å), 1 Cu at 2.90 Å, 6 Al (2 at 2.99, 2 at 3.05 and 2 at 3.06 Å) and 2 Zr at 3.40 Å", "Rh": "3 Al (2 at 2.71 and 1 at 2.74 Å), 2 Hf at 2.75 Å and 4 Zr (2 at 2.77 and 2 at 2.78 Å)", "Cu": "6 Al (4 at 2.49 and 2 at 2.50 Å), 1 Hf at 2.89 Å and 2 Zr at 2.90 Å", "Al1": "2 Cu at 2.50 Å, 2 Rh at 2.71 Å, 2 Hf at 2.99 Å and 4 Zr at 3.05 Å", "Al2": "2 Cu at 2.49 Å, 2 Rh at 2.71 and 2.74 Å, 4 Zr (2 at 2.99 and 2 at 3.06 Å) and 2 Hf at 3.04 Å"}, "shortest_distances_of_other_pairs_Å": {"Al–Al": 3.14, "Rh–Rh": 3.4, "Cu–Cu": 3.4, "Hf–Zr": 3.77}, "lowest_mixture_of_other_formulas": [{"formula": "Zr3RhCu2Al3", "space_group": "P-62m", "share_of_atoms": 0.417, "formation_energy_eV_per_atom": -0.641, "structure_is_from": "OQMD"}, {"formula": "Zr2RhAl3", "space_group": "P6_3/mmc", "share_of_atoms": 0.25, "formation_energy_eV_per_atom": -0.794, "structure_is_from": "Alexandria"}, {"formula": "Rh2HfAl", "space_group": "I4/mmm", "share_of_atoms": 0.167, "formation_energy_eV_per_atom": -1.094, "structure_is_from": "OQMD"}, {"formula": "HfRh", "space_group": "Cmcm", "share_of_atoms": 0.083, "formation_energy_eV_per_atom": -0.946, "structure_is_by_analogy": true}, {"formula": "Hf3RhCu2Al3", "space_group": "P-62m", "share_of_atoms": 0.083, "formation_energy_eV_per_atom": -0.618, "structure_is_from": "OQMD"}], "energy_above_that_mixture_meV_per_atom": 9}, "notes_on_the_results": {"notes": ["The formation energy is relative to hcp Hf, ω-Zr (lower in r²SCAN than its usual form), fcc Rh, fcc Cu and fcc Al.", "No lower state came from starting with parallel or opposed spins.", "Its electrons could fill whole bands, but these overlap the next by at least 1.38 eV."]}, "run_times": {"relaxation_and_ground_state": ["The learned potential PET-MAD, first guess at the structure, which DFT may not use (9 atoms): 13 s on 4 vCPUs (AMD EPYC).", "r²SCAN single point, 8 runs (9 atoms): from 9 s (224 k-points, light settings) to 27 s (600 k-points) on 4 vCPUs (AMD EPYC), summing to 2.4 min.", "r²SCAN single point, 5 runs (spin-polarised, light settings): from 14 s (9 atoms, 224 k-points) to 18 s (18 atoms, 120 k-points) on 16 vCPUs (AMD EPYC), summing to 79 s.", "r²SCAN relaxation (9 atoms, 256 k-points, 5 steps): 11 s on 16 vCPUs (AMD EPYC).", "r²SCAN single point with band energies (9 atoms, 288 k-points, bands at 228 k-points): 14 s on 16 vCPUs (AMD EPYC).", "r²SCAN single point with density of states (9 atoms, 144 k-points, 1,152-point k-mesh for the density of states): 11 s on 16 vCPUs (AMD EPYC).", "r²SCAN+SOC single point with density of states (9 atoms, 144 k-points, 1,152-point k-mesh for the density of states): 50 s on 16 vCPUs (AMD EPYC).", "Together these used 55 vCPU-minutes."]}}